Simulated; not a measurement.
{"formula": "RaAgBr3", "space_group": "C2/m", "property": "electric field gradients and quadrupole couplings", "method": {"name": "r²SCAN+rVV10", "program": "dft", "known_error": "In our tests on 74 crystals, 83 quadrupole couplings of various elements lay typically 10% from the measured ones, and within 25% four times in five, though small ones can be far off."}, "notes": ["The gradients are for atoms at rest. Vzz is the tensor's principal value of largest size. A coupling is the size of eQVzz/h, for the isotope's tabulated quadrupole moment Q (Stone, IAEA, INDC(NDS)-0833, 2021). A site's number counts its element's sites in the structure's order.", "We haven't compared a gradient at Ra with measurement, so the known error doesn't cover it.", "The values leave out spin–orbit coupling.", "The remaining notes are on the crystal's structure and ground state.", "Nearly all the compounds of Ra from which the hull is built are copies of like elements' compounds, so a missing competing phase is likelier than usual.", "r²SCAN+rVV10 puts Cu's and Ag's filled d levels too high, so such a compound's gap is typically 1 to 2 eV too narrow, and can close."], "caution": "Some of these results are doubtful; see the notes after them.", "values": {"sites": {"Ag": {"Vzz_1e21_V_per_m2": -4.69, "asymmetry": 0.92}, "Ra": {"Vzz_1e21_V_per_m2": -13.8, "asymmetry": 0.8}, "Br1": {"Vzz_1e21_V_per_m2": -8.74, "asymmetry": 0.35, "Vzz_axis": "at 88° to its shortest bond (to Ag)", "isotope": "79Br", "quadrupole_coupling_size_MHz": 65.2, "highest_NQR_line_MHz": 33.3}, "Br2": {"Vzz_1e21_V_per_m2": 13.8, "asymmetry": 0.02, "Vzz_axis": "towards a neighbouring Ag", "isotope": "79Br", "quadrupole_coupling_size_MHz": 103, "highest_NQR_line_MHz": 51.5}}}, "structure": {"cell": {"a": 13.942, "b": 10.005, "c": 4.921, "beta": 91.13}, "sites": [["Ag", "4g", 0, 0.1962, 0], ["Ra", "4i", 0.2636, 0, 0.7681], ["Br", "4i", 0.1044, 0, 0.2618], ["Br", "8j", 0.1414, 0.3058, 0.7304]], "relaxed_in": "r²SCAN+rVV10", "starting_structure": "a guess, made by putting other elements into another crystal's structure, with its cell estimated from like compounds, by learned potentials and a fit to DFT's volumes"}, "ground_state": {"method": "r²SCAN+rVV10", "program": "dft", "energy_above_hull_meV_per_atom": 61, "magnetic_order": "none"}, "notes_on_the_results": {"notes": ["By Löwdin's projections, Br1's p orbital along the axis of Vzz holds 1.86 electrons, and the two across it 1.82 each on average; Br2's p orbital along the axis of Vzz holds 1.77 electrons, and the two across it 1.85 each on average. These counts move charge from anions to cations, so they compare only between sites with like neighbours, and to about 0.03 electron. In our tests an imbalance of under 0.2 electron followed the gradient poorly.", "Where the asymmetry is near 1, Vzz's sign and axis say little."]}, "run_times": {"this_property": ["r²SCAN+rVV10 single point with electric field gradients (10 atoms, 120 k-points): 17 s on 16 vCPUs (Intel Xeon).", "r²SCAN+rVV10 single point (10 atoms, 120 k-points): 18 s on 16 vCPUs (Intel Xeon).", "Together these used 9.3 vCPU-minutes."]}}